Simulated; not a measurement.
{"material": "amorphous Ni₇₁Nb₂₉", "nominal_atomic_percent": {"Nb": 29.0, "Ni": 71.0}, "how_its_cells_were_made": "The learned potential PET-MAD-S 1.6 cooled 6 melts of about 100 atoms (starting temperature 1800 to 2000 K) at 14 to 46 K/ps, with its pressure corrected to DFT's, to 45% of their starting temperature, and then to 300 K in a few ps. VASP, in r²SCAN at one k-point, with collinear spin from a ferromagnetic start, then relaxed each glass's atoms and volume at 0 K. So fast a quench leaves more disorder than a real glass has, and the composition may really crystallise or unmix.", "cell": "Number 4 of 6. One cell's values scatter about the glass's.", "atoms_in_the_cell": {"Nb": 30, "Ni": 73}, "structure": {"method": "A learned potential's quench, relaxed in r²SCAN by VASP.", "cubic_cell_side_angstrom": 10.928, "positions_angstrom": {"Nb": [[4.78, 5.0, 3.21], [4.68, 2.26, 3.8], [6.26, 7.61, 9.33], [2.19, 3.83, 5.02], [10.2, 7.74, 9.6], [0.98, 5.92, 1.08], [7.76, 5.95, 2.73], [8.77, 3.59, 9.2], [3.65, 6.33, 5.7], [8.6, 1.88, 1.05], [0.21, 2.03, 2.84], [3.83, 2.1, 6.67], [7.34, 1.08, 8.22], [6.05, 9.15, 4.82], [9.74, 10.15, 7.32], [1.76, 3.02, 0.3], [0.43, 5.89, 5.54], [4.26, 10.23, 2.68], [7.05, 5.48, 7.03], [3.31, 7.52, 8.21], [3.2, 10.55, 8.23], [1.69, 10.41, 5.82], [4.21, 3.71, 9.69], [8.6, 7.66, 5.41], [10.87, 8.68, 1.64], [7.45, 10.19, 2.19], [4.48, 0.38, 0.04], [10.1, 3.12, 5.33], [1.94, 8.14, 3.69], [3.98, 7.49, 1.38]], "Ni": [[1.19, 8.96, 8.26], [6.97, 3.91, 4.56], [8.15, 3.32, 6.73], [8.25, 7.63, 7.86], [2.32, 2.33, 8.68], [5.55, 4.56, 0.88], [4.26, 6.28, 10.24], [3.81, 8.92, 10.17], [7.36, 9.63, 6.98], [3.24, 4.98, 1.04], [6.76, 3.29, 2.34], [0.13, 0.88, 0.75], [6.07, 3.33, 8.0], [2.3, 9.51, 1.11], [1.04, 6.4, 8.05], [8.18, 9.53, 9.35], [6.32, 7.98, 2.56], [4.03, 0.07, 4.94], [8.17, 8.1, 0.56], [2.6, 3.33, 2.67], [6.41, 6.58, 0.61], [1.18, 1.87, 6.45], [2.43, 5.84, 3.26], [10.35, 3.72, 0.74], [6.44, 2.56, 10.51], [2.52, 1.04, 1.81], [6.06, 1.17, 1.84], [8.31, 0.99, 5.93], [1.67, 7.91, 6.19], [10.54, 0.6, 4.92], [0.74, 0.42, 8.35], [0.45, 3.95, 7.58], [4.89, 4.18, 5.82], [9.82, 10.75, 2.75], [1.29, 10.44, 3.16], [10.69, 8.95, 4.64], [0.46, 4.45, 3.2], [5.35, 10.85, 6.81], [3.81, 8.91, 6.04], [8.82, 5.28, 4.99], [7.92, 4.38, 0.56], [4.78, 5.56, 7.96], [2.1, 0.6, 10.36], [9.43, 0.72, 9.6], [5.7, 9.98, 9.0], [8.5, 10.06, 4.65], [4.28, 2.65, 1.17], [2.23, 1.46, 4.27], [7.11, 0.24, 10.71], [2.75, 4.48, 7.36], [4.89, 1.41, 8.81], [6.3, 6.41, 4.77], [8.41, 6.1, 9.73], [10.72, 5.16, 9.74], [10.44, 6.63, 3.27], [9.54, 5.55, 7.46], [8.76, 8.3, 3.0], [9.91, 1.85, 7.51], [6.41, 4.98, 9.65], [1.8, 7.63, 10.41], [5.89, 9.12, 0.47], [10.44, 7.84, 6.97], [4.35, 7.6, 3.78], [0.07, 2.45, 9.61], [8.4, 1.77, 3.59], [9.11, 3.93, 2.84], [5.78, 7.7, 6.9], [6.45, 0.55, 4.21], [0.47, 9.81, 10.32], [9.53, 6.15, 0.92], [9.27, 10.19, 0.45], [2.17, 5.15, 9.69], [6.22, 2.1, 5.94]]}}, "density": {"method": "The volume that VASP's r²SCAN gave after the learned potential's quench.", "known_error": "Against 31 measured amorphous metals it was 3% high on average, and its root-mean-square error in a change was 9%.", "g_per_cm3": 9.0}}